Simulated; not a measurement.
{"formula": "PtSb2", "space_group": "Pa-3", "property": "relaxed structure and ground state", "method": {"name": "optB88-vdW", "program": "VASP 6.6.1", "in_general": "The crystal is relaxed with density functional theory in VASP, a plane-wave PAW code, using optB88-vdW, a nonlocal van der Waals functional, with spin. DFT starts from a learned potential's guess (PET-MAD or PET-OMat) where that lies near the starting structure, and from the starting structure too where the guess goes far. A few collinear magnetic orders are tried wherever a moment survives, and the relaxation keeps the starting symmetry unless such an order lowers it. All this is at 0 K, for perfectly ordered crystals, without zero-point energy, spin–orbit coupling or a Hubbard U. VASP gives the energies, forces and stresses, and our own optimiser moves the atoms and the cell, with the stress corrected for the finite cutoff."}, "values": {"volume_Å3_per_atom": 23.63, "density_g_per_cm3": 10.27, "formation_energy_eV_per_atom": -0.436, "band_gap_eV": 0.0, "magnetic_order": "none"}, "structure": {"cell": {"a": 6.57}, "sites": [["Pt", "4a", 0, 0, 0], ["Sb", "8c", 0.3749, 0.3749, 0.3749]], "relaxed_in": "optB88-vdW", "starting_structure": "a measured one from the Crystallography Open Database", "before_relaxation": {"space_group": "Pa-3", "cell": {"a": 6.442}, "sites": [["Pt", "4a", 0, 0, 0], ["Sb", "8c", 0.3753, 0.3753, 0.3753]]}}, "measured": ["Measured at an unlisted temperature: a = 6.442 Å (Zeitschrift für anorganische und allgemeine Chemie, 1994; COD 9012348). The relaxed volume is 6.1% larger. In the measured cell, the relaxed fractional coordinates put every atom within 0.01 Å of its measured place."], "notes_on_the_results": {"notes": ["Relaxed PtSb₂: space group Pa-3, 12 atoms in the primitive cell, 23.63 Å³ per atom, 10.27 g/cm³", "Neighbours: Pt has 6 Sb at 2.72 Å [octahedron, angles 85 to 95°]. Sb has 3 Pt at 2.72 Å and 1 Sb at 2.85 Å.", "Formation energy: −0.436 eV per atom, from fcc Pt (space group Fm-3m) and rhombohedral Sb (space group R-3m).", "Magnetism: no moments. No lower state came from starting with parallel spins.", "Band gap (optB88-vdW): none, as the valence and conduction bands overlap, by at least 0.35 eV. The density of states at the Fermi level, averaged over about 0.1 eV, is 0.15 per eV per atom."]}, "run_times": {"this_calculation": ["VASP, optB88-vdW single point, 4 runs (12 atoms): from 63 s (5×5×5 k-mesh, light settings) to 2.4 min (250 k-points) on 16 vCPUs, summing to 6.7 min.", "The learned potential PET-OMat, finite-difference Hessian to precondition DFT's relaxation (12 atoms): 9 s on 4 vCPUs (AMD EPYC).", "VASP, optB88-vdW relaxation (12 atoms, 5×5×5 k-mesh, 3 steps): 2.6 min on 16 vCPUs (AMD EPYC).", "VASP, optB88-vdW single point with band energies (12 atoms, 250 k-points, bands at 153 k-points): 9.7 min on 16 vCPUs (AMD EPYC).", "Together these used 5.1 vCPU-hours."]}}